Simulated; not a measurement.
{"formula": "Mn3Sc3Se8", "space_group": "R-3m", "property": "refractive index and optical absorption", "method": {"name": "r²SCAN by independent particles, moved to HSE06's gap, without excitons, local fields, phonons or spin–orbit coupling", "program": "dft", "known_error": "We have no test on magnets, and in our tests on 54 other crystals with direct gaps over 1.2 eV, it missed the refractive index measured below the gap by 3% on average."}, "notes": ["In a magnet one shift for all transitions is crude, and those within an ion's own shell, which colour many such crystals, are missing. Its magnetic order, with its orbitals, has less symmetry than the given structure, and so adds to any difference between polarisations. Domains, or warmth, would average that part out.", "HSE06 can hold up moments and open a false gap in a compound that is really a metal, as many with one d electron or a mixed valence are.", "The onsets share the error of HSE06's gap. In our tests on eight chalcogenides of divalent manganese, HSE06 missed the measured gap by 0.3 eV on average, and was about 1 eV too narrow in the one oxide.", "The remaining notes are on the crystal's structure and ground state.", "r²SCAN can choose the wrong magnetic order, or give one to a crystal that really has none."], "caution": "Some of these results are doubtful; see the notes after them.", "structure": {"cell": {"a": 7.813, "c": 19.075}, "sites": [["Mn", "3a", 0, 0, 0], ["Mn", "6c", 0, 0, 0.3751], ["Sc", "9d", 0.5, 0, 0.5], ["Se", "6c", 0, 0, 0.2438], ["Se", "18h", 0.1563, 0.8437, 0.0834]], "relaxed_in": "r²SCAN", "starting_structure": "a calculated one from the Alexandria database"}, "values": {"refractive_index_at_long_wavelengths": 3.29, "electronic_permittivity": 10.9, "refractive_index_at_589_nm": 2.76, "refractive_index_at_589_nm_by_polarisation": {"across c": 2.73, "along c": 2.83}, "birefringence_at_long_wavelengths": 0.597, "birefringence_at_589_nm": 0.497, "abbe_number": null, "onset_of_direct_absorption_at_1_per_μm_eV": 0.76, "onset_above_band_gap_eV": 0.25, "onset_of_direct_absorption_at_10_per_μm_eV": 0.83, "direct_absorption_at_589_nm_per_μm": 11, "efficiency_of_an_ideal_solar_cell_0.5_μm_thick_by_direct_absorption_percent": 13.1}, "ground_state": {"method": "r²SCAN", "program": "dft", "energy_above_hull_meV_per_atom": 24, "magnetic_order": "antiferromagnetic"}, "notes_on_the_results": {"notes": ["Every transition is moved up by 0.36 eV, which makes the least direct gap 0.76 eV, as in HSE06. The band gap in HSE06 is 0.52 eV, and without phonons nothing is absorbed between the two.", "The transition across r²SCAN's least direct gap is weak: its Kane energy 2|p|²/m is 0.44 eV, as a mean over polarisations (0.03 across c and 1.3 along c). The first transition at that point whose mean Kane energy is 1 eV or more lies 2.44 eV higher. But absorption is strong just above that gap, so the transition across the least direct gap doesn't describe the edge.", "Some polarisation reaches 1 per μm at 0.76 eV, and at 0.89 eV all of them do, a spread of 0.12 eV. By axis, it is first reached at 0.83 eV across c and 0.76 eV along c.", "Up to 8 eV, the mean ε₂, smoothed by 0.1 eV, has peaks of 9.8 at 0.9 eV, 2.7 at 2.0 eV, 9.5 at 3.3 eV and 8.3 at 5.3 eV.", "Light of 589 nm lies above the direct gap, so the index there is the real part of a complex one, which we haven't tested and which can change fast with the wavelength. The mean index rises by 0.3949 from 656 to 486 nm, for an Abbe number of 4.4, which doesn't count, since the crystal absorbs at or near those wavelengths.", "Sunlight (AM1.5G) offers 66.3 mA/cm² above the band gap of 0.52 eV, of which a film 500 nm thick on a mirror, with no reflection at its front, absorbs 56.7 by direct transitions. With only the radiative loss of a perfect absorber with that gap, a film's efficiency would be 13.1%.", "The order of its spins splits polarisations that the given structure makes alike, so the spread of the onsets is unsure, and the birefringence may owe something to that order.", "The remaining notes are on the crystal's structure and ground state.", "In its magnetic order, a distortion strains the crystal by up to 2.1% and shifts atoms by up to 0.09 Å, which is averaged out in the structure that is given.", "Calculated moments can open a gap as narrow as this crystal's in one that is really a metal, as r²SCAN's do in TaSe₂, though a real gap may also be wider."]}, "run_times": {"this_property": ["HSE06 single point with band energies, 4 runs (28 atoms, 15 k-points, spin-polarised): from 95 s (bands at 7 k-points) to 2.0 min (bands at 14 k-points) on 32 vCPUs (AMD EPYC), summing to 7.1 min.", "PBEsol+U single point, 2 runs (28 atoms, 4 k-points, spin-polarised): 12 to 18 s each on 4 vCPUs (AMD EPYC).", "PBEsol+U search for the lowest filling of the orbitals (28 atoms, 4 k-points, spin-polarised, light settings): 44 s on 4 vCPUs (AMD EPYC).", "r²SCAN single point with independent-particle optics (28 atoms, 200 k-points, 389 bands, k·p interpolation between the k-points, spin-polarised): 7.0 min on 16 vCPUs (AMD EPYC).", "r²SCAN single point with independent-particle optics (28 atoms, 200 k-points, 1 k-point for the optics, 95 empty bands, spin-polarised): 3.6 min on 16 vCPUs (AMD EPYC).", "Together these used 6.7 vCPU-hours."]}}